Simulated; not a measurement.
{"formula": "CdBe2F6", "space_group": "C2/c", "property": "band gap", "method": {"name": "HSE06, without phonons or spin–orbit coupling, but for the values that name the coupling", "program": "dft"}, "notes": ["Coordinates of k are in the reciprocal axes of the conventional cell."], "values": {"band_gap_eV": 7.34, "gap_type": "indirect", "valence_top_at": "zone-boundary point k = (1, 0, 0)", "conduction_bottom_at": "Γ", "least_direct_gap_eV": 7.57, "least_direct_gap_at": "Γ", "band_gap_with_spin_orbit_eV": 7.33}, "structure": {"cell": {"a": 10.003, "b": 9.257, "c": 5.149, "beta": 108.32}, "sites": [["Cd", "4e", 0, 0.1319, 0.25], ["Be", "8f", 0.2059, 0.4234, 0.2201], ["F", "8f", 0.1285, 0.0641, 0.6747], ["F", "8f", 0.1515, 0.4914, 0.4469], ["F", "8f", 0.1609, 0.2659, 0.1834]], "relaxed_in": "r²SCAN", "starting_structure": "a calculated one from the Alexandria database"}, "ground_state": {"method": "r²SCAN", "program": "dft", "energy_above_hull_meV_per_atom": 33, "band_gap_eV": 5.87, "magnetic_order": "none"}, "notes_on_the_results": {"notes": ["The gap with spin–orbit coupling is HSE06's, less the 0.01 eV that the coupling takes from the gap in r²SCAN on this structure."], "on_the_method": {"known_error": "In our tests on 19 halides to which it gave over 6 eV, HSE06 was 2 eV narrower than the measured gap on average."}}, "run_times": {"this_property": ["HSE06 single point with band energies (18 atoms, 24 k-points, bands at 4 k-points): 18 s on 16 vCPUs (Intel Xeon).", "r²SCAN+SOC single point with band energies (18 atoms, 40 k-points, with a search for the band edges over many further k-points): 18 s on 16 vCPUs (Intel Xeon).", "Together these used 9.6 vCPU-minutes.", "Of these, the runs added for a study of the band edges with spin–orbit coupling (methods run: r²SCAN+SOC) used 4.8 vCPU-minutes.", "A calculation may also rest on runs that weren't added for it."]}}